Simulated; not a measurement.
{"formula": "Y2Co3Ru3B4", "space_group": "P2/m", "property": "magnetic moments under pressure", "method": {"name": "r²SCAN, from cells of slightly less and more volume with the shape and atoms relaxed, at 0 K", "program": "dft", "known_error": "In our tests of r²SCAN on three strongly magnetic metals, the net moment's fall with pressure was within 12% of the measured one in two of them, but three times too small in YFe₂, and in 29 crystals whose d ln m/d ln V was 1 or more, another meta-GGA found no magnetic order in half, and typically differed by a factor of two in the rest."}, "notes": ["The remaining notes are on the crystal's structure and ground state.", "r²SCAN puts the magnetic metals Cr, Fe and Co too low in energy beside many of their compounds, so one that has been made can seem unstable, most of all where that element is among its competing phases.", "r²SCAN can give a metal moments that are too large, or that the real one lacks, and can choose the wrong order."], "structure": {"cell": {"a": 5.127, "b": 3.012, "c": 9.339, "beta": 92.09}, "sites": [["Y", "2m", 0.2623, 0, 0.2421], ["Co", "1b", 0, 0.5, 0], ["Co", "1e", 0.5, 0.5, 0], ["Co", "1f", 0, 0.5, 0.5], ["Ru", "1h", 0.5, 0.5, 0.5], ["Ru", "2n", 0.2331, 0.5, 0.7552], ["B", "2m", 0.2432, 0, 0.5863], ["B", "2m", 0.2451, 0, 0.9258]], "relaxed_in": "r²SCAN", "starting_structure": "a calculated one, made by putting other elements into a structure from the Materials Project or the Crystallography Open Database and relaxing it with the learned potential PET-OMat"}, "values": {"log_moment_slope_with_log_volume": 2.61, "hydrostatic_bulk_modulus_GPa": 211}, "ground_state": {"method": "r²SCAN", "program": "dft", "energy_above_hull_meV_per_atom": 36, "magnetic_order": "ferrimagnetic"}, "notes_on_the_results": {"notes": ["With 2% less and more volume (steps of 0.02 in ln V), and the shape and atoms relaxed, in the same magnetic order, the pressure changes by +4.40 and −4.02 GPa, which is a bulk modulus of 211 GPa. Each 1% of volume changes a by 0.34%, b by 0.34% and c by 0.32%, and the angles too.", "The integral of the spin density's size, which is 0.29 μB per atom, changes by −5.14% when squeezed and by +5.29% when stretched, so d ln m/d ln V is 2.61. The net moment changes by −0.011 and +0.006 μB per formula unit."]}, "run_times": {"this_property": ["r²SCAN relaxation in a fixed cell, 7 runs (12 atoms, 616 k-points, spin-polarised): from 21 s (2 steps) to 2.5 min (5 steps) on 16 vCPUs, summing to 7.1 min."]}}